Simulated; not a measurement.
{"formula": "Cs3VO4", "space_group": "Pnma", "property": "electric field gradients and quadrupole couplings", "method": {"name": "r²SCAN", "program": "dft", "known_error": "In our tests on 74 crystals, 83 quadrupole couplings of various elements lay typically 10% from the measured ones, and within 25% four times in five, though small ones can be far off."}, "notes": ["The gradients are for atoms at rest. Vzz is the tensor's principal value of largest size. A coupling is the size of eQVzz/h, for the isotope's tabulated quadrupole moment Q (Stone, IAEA, INDC(NDS)-0833, 2021). A site's number counts its element's sites in the structure's order.", "The remaining notes are on the crystal's structure and ground state.", "In a chromate or an alkali metal's vanadate, the gap in r²SCAN can be too wide, as four were by 15 to 23% in our tests."], "caution": "Some of these results are doubtful; see the notes after them.", "values": {"sites": {"Cs1": {"Vzz_1e21_V_per_m2": 8.22, "asymmetry": 0.56, "isotope": "133Cs", "quadrupole_coupling_size_MHz": 0.682, "highest_NQR_line_MHz": 0.141}, "Cs2": {"Vzz_1e21_V_per_m2": 6.75, "asymmetry": 0.65, "isotope": "133Cs", "quadrupole_coupling_size_MHz": 0.56, "highest_NQR_line_MHz": 0.115}, "V": {"Vzz_1e21_V_per_m2": -1.13, "asymmetry": 0.79, "Vzz_axis": "along b", "isotope": "51V", "quadrupole_coupling_size_MHz": 1.42, "highest_NQR_line_MHz": 0.285}, "O1": {"Vzz_1e21_V_per_m2": 1.14, "asymmetry": 0.84, "isotope": "17O", "quadrupole_coupling_size_MHz": 0.706, "highest_NQR_line_MHz": 0.192}, "O2": {"Vzz_1e21_V_per_m2": 1.57, "asymmetry": 0.43, "isotope": "17O", "quadrupole_coupling_size_MHz": 0.97, "highest_NQR_line_MHz": 0.281}, "O3": {"Vzz_1e21_V_per_m2": 0.81, "asymmetry": 0.53, "isotope": "17O", "quadrupole_coupling_size_MHz": 0.5, "highest_NQR_line_MHz": 0.143}}}, "structure": {"cell": {"a": 8.443, "b": 9.217, "c": 9.525}, "sites": [["Cs", "4c", 0.1721, 0.25, 0.006], ["Cs", "8d", 0.0317, 0.5158, 0.2807], ["V", "4c", 0.2293, 0.25, 0.5223], ["O", "4c", 0.0348, 0.25, 0.4679], ["O", "4c", 0.2327, 0.25, 0.7038], ["O", "8d", 0.178, 0.596, 0.9635]], "relaxed_in": "r²SCAN", "starting_structure": "a guess, made by putting other elements into another crystal's structure, and relaxing or resizing it with learned potentials"}, "ground_state": {"method": "r²SCAN", "program": "dft", "energy_above_hull_meV_per_atom": 0, "magnetic_order": "none"}, "notes_on_the_results": {"notes": ["By Löwdin's projections, V's d orbitals hold 3.32 electrons, and dxy + dx²−y² − (dxz + dyz)/2 − dz² is −0.02, with z along the axis of Vzz. These counts move charge from anions to cations, so they compare only between sites with like neighbours, and to about 0.03 electron. A positive imbalance makes Vzz more positive, but uneven p orbitals, which aren't counted, often outweigh it.", "Where the asymmetry is near 1, Vzz's sign and axis say little."]}, "run_times": {"this_property": ["r²SCAN single point with electric field gradients (32 atoms, 54 k-points): 22 s on 16 vCPUs (Intel Xeon).", "r²SCAN single point (32 atoms, 54 k-points): 31 s on 16 vCPUs (Intel Xeon).", "Together these used 14 vCPU-minutes."]}}